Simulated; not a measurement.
{"material": "amorphous SiO₂/largely crystalline HfO₂ with an oxide layer of 75% Mg and 25% Ga", "family": "dipole layers between amorphous silica and largely crystalline hafnia", "design": {"dopant": "Ga", "codopant": "Mg", "share": 75}, "added_cations_1e14_per_cm2": {"Ga": 1.81, "Mg": 5.44}, "method": "Learned potentials made this structure. NEP89 quenched the two films, and PET-MAD relaxed them, and then, with every mass set to 25 u, melted the middle of the stack at 5000 K, held it at 3200 K for 4.5 ps, cooled it to 1400 K in 9 ps and then to 100 K, and relaxed it. r²SCAN at 500 eV (PAW, Γ point, dipole correction) then relaxed it for up to 12 steps, towards 0.12 eV/Å. Atoms tagged 0 stayed where the potentials put them, and those tagged 2 moved as one body. The undoped stacks' and crystalline oxides' values were calculated beforehand in the DFT code, with the same PAW files. A threshold shift is the vacuum step of a blank, which is the same stack with a layer of HfO₂, less this stack's.", "check_against_measurements": "This method missed its check: for six elements, differences between mean shifts were 0.32 V off, where 0.25 was allowed and predicting no change gives 0.44. That supports a large change's direction, and not its size. The other quantities are unchecked. No measured shift was compared for Ga.", "limits": "There is no silicon channel, gate metal or fixed charge, and the layer was put at the interface by hand. The potentials have no explicit long-range electrostatics. PET-MAD's energies favour large dipoles more than r²SCAN's do, so it probably exaggerates differences between layers. The slab's free faces can set its gap. The melt's height is fixed by an assumed volume for each oxide, which the added thickness mostly repeats.", "note": "This is one small glass. Its step scatters from glass to glass by 0.6 to 1.2 V, depending on the layer, so only the mean of many is a prediction. A state's shares are as the DFT code divides it among the atoms, and another division would give other shares.", "zero_of_the_shifts": "The blank only adds HfO₂ to HfO₂, which should shift nothing, yet its vacuum step lies 0.26 ± 0.05 V from that of the stack with no layer, for an unknown cause. So the zero of these shifts is unsure by about that much, and those from the blank were mostly more negative than the measured ones. This layer's mean shift is negative from the blank and positive from the stack with no layer, so the calculation doesn't show which way it moves a threshold.", "threshold_shift_of_all_cells_V": {"mean": -0.257, "standard_error": 0.077, "cells": 128, "mean_from_the_stack_with_no_layer": 0.007}, "r2SCAN": {"vacuum_step_hafnia_less_silica_eV": -1.262, "slab_gap_eV": 4.1, "highest_filled_state_shares": {"Si": 0.04, "O": 0.94, "Hf": 0.02, "Mg": 0.01, "Ga": 0.0}, "lowest_empty_state_shares": {"Si": 0.01, "O": 0.46, "Hf": 0.38, "Mg": 0.02, "Ga": 0.12}, "threshold_shift_V": -0.579, "largest_force_left_eV_per_angstrom": 0.089, "dopants": {"Ga": {"effective_coordination_number": 4.75, "oxygen_bond_angstrom": 1.928, "share_of_its_oxygens_on_Si": 0.0, "share_of_its_oxygens_on_Hf": 1.0}, "Mg": {"effective_coordination_number": 4.28, "oxygen_bond_angstrom": 2.033, "share_of_its_oxygens_on_Si": 0.53, "share_of_its_oxygens_on_Hf": 0.74}}, "Si_O_Si_bridges": 43, "oxygens_on_one_Si": 11, "O_O_bonds": 0}, "structure_from_the_learned_potentials": {"cell_angstrom": [10.5, 10.5, 28.0], "elements": "Si O O O O Si Si O O O Si O Si O O Si Si O Si Si O O O O O O O Si O O Si O O O O O O O Si O Si Si O O Si O Si O O O O Si O O O O Si O O O Si O O Si O O Si O O Si Si Si O O O O Hf O O Hf Hf O O O O O Hf O O O O O Hf O O O Hf O O O O O O Hf O O Hf Hf Hf O O O O O Hf O O Hf Hf Hf O O Hf O O Hf O O O O Hf Hf O O Hf O Hf O Hf Hf O Hf Hf O Mg O O O Mg Mg O O O O O Mg Ga Ga O Mg Mg", "tags": "11111010010010001101010101001101001111001001101010010010000111100101101111211121121112111212112221221111212212122111111222222121212211222212222211111111111111111", "positions_angstrom": [[0.066, 9.18, 13.799], [6.98, 9.249, 12.247], [0.772, 9.555, 12.362], [9.416, 8.079, 16.787], [6.662, 3.099, 13.172], [1.683, 9.349, 5.861], [9.164, 6.88, 9.554], [3.358, 4.165, 8.457], [4.925, 0.256, 5.619], [8.319, 8.043, 10.275], [9.61, 0.079, 6.045], [5.833, 0.377, 8.085], [3.175, 1.67, 11.313], [0.012, 7.313, 8.737], [5.95, 8.423, 5.289], [5.747, 9.278, 8.355], [8.164, 1.727, 9.938], [1.639, 2.112, 11.699], [7.364, 8.308, 6.133], [6.075, 3.672, 14.594], [2.105, 6.207, 7.704], [0.246, 4.132, 12.224], [8.967, 1.576, 5.867], [9.93, 2.042, 13.374], [4.511, 8.769, 7.41], [5.878, 9.052, 9.935], [7.072, 8.589, 7.717], [4.584, 9.181, 5.816], [9.556, 2.22, 10.694], [2.198, 8.329, 10.508], [1.116, 0.447, 8.166], [3.404, 0.207, 14.702], [8.209, 4.13, 6.558], [3.106, 8.949, 5.138], [5.983, 4.734, 11.372], [1.766, 6.275, 11.991], [5.775, 5.28, 14.371], [8.062, 0.117, 10.156], [8.014, 2.541, 6.789], [8.266, 6.064, 8.458], [7.221, 9.276, 13.882], [0.682, 6.831, 7.333], [0.907, 7.991, 6.254], [3.07, 0.053, 11.647], [7.331, 9.266, 10.685], [1.533, 2.036, 8.151], [0.05, 2.493, 11.958], [8.243, 2.182, 8.361], [1.372, 4.911, 9.86], [2.145, 10.183, 7.173], [6.48, 2.259, 6.382], [1.734, 9.749, 11.046], [10.131, 0.107, 7.603], [10.202, 5.732, 6.677], [8.714, 5.315, 13.837], [7.892, 6.78, 5.964], [8.597, 5.654, 6.908], [3.987, 2.076, 7.191], [8.492, 9.428, 5.726], [9.706, 6.019, 10.835], [0.648, 5.373, 11.231], [3.621, 6.302, 10.018], [6.826, 2.318, 10.642], [5.31, 1.259, 6.823], [0.48, 10.253, 5.167], [3.497, 1.842, 9.751], [3.064, 2.584, 8.389], [1.122, 10.499, 9.747], [0.222, 5.422, 15.682], [2.675, 5.5, 9.024], [3.016, 7.141, 11.286], [5.92, 3.186, 11.686], [5.32, 5.67, 17.088], [8.286, 3.102, 18.256], [1.962, 9.386, 21.048], [5.197, 8.235, 17.024], [5.25, 0.75, 15.173], [5.093, 0.475, 17.091], [8.961, 9.386, 21.047], [3.658, 9.473, 17.578], [1.932, 6.878, 18.74], [3.713, 9.06, 22.861], [3.689, 8.135, 19.062], [2.387, 5.571, 17.112], [0.242, 0.172, 19.173], [1.958, 1.414, 20.847], [0.853, 4.124, 17.218], [0.306, 5.485, 18.914], [3.736, 5.551, 19.271], [5.461, 4.135, 21.047], [4.447, 2.421, 11.993], [8.962, 4.138, 21.05], [5.553, 7.051, 18.772], [3.747, 0.413, 19.182], [3.711, 1.367, 22.801], [0.21, 6.619, 22.811], [3.713, 10.499, 21.33], [5.527, 9.173, 14.366], [7.212, 6.618, 22.806], [1.963, 4.138, 21.045], [7.349, 7.681, 14.534], [7.152, 0.576, 19.168], [1.969, 8.248, 17.073], [7.031, 4.3, 17.515], [0.214, 3.808, 22.86], [7.112, 5.529, 19.215], [5.461, 7.914, 22.437], [0.211, 0.001, 21.331], [9.132, 6.667, 15.22], [7.21, 3.808, 22.862], [0.322, 7.665, 14.317], [0.211, 9.062, 22.86], [8.959, 1.414, 20.85], [0.514, 10.193, 15.001], [1.881, 1.546, 18.793], [8.294, 5.85, 16.931], [4.07, 7.704, 12.278], [8.981, 1.384, 18.684], [8.896, 6.987, 18.609], [8.961, 7.914, 22.437], [8.963, 6.666, 20.853], [3.713, 6.618, 22.809], [5.461, 2.663, 22.436], [5.459, 1.413, 20.85], [0.211, 1.368, 22.803], [0.223, 9.478, 17.359], [7.21, 9.059, 22.861], [7.269, 8.045, 18.853], [5.459, 6.661, 20.853], [0.196, 8.064, 18.933], [8.962, 2.663, 22.436], [1.961, 7.915, 22.44], [4.84, 2.717, 15.018], [0.258, 2.671, 18.578], [0.212, 5.253, 21.338], [5.462, 9.385, 21.045], [3.712, 5.252, 21.335], [7.212, 1.367, 22.807], [5.334, 7.132, 15.321], [7.212, 5.25, 21.335], [1.96, 6.666, 20.856], [1.962, 2.663, 22.433], [7.213, 0.001, 21.333], [3.711, 3.809, 22.861], [1.796, 6.805, 15.515], [7.208, 0.33, 14.596], [1.988, 0.311, 17.201], [0.719, 2.833, 15.673], [9.154, 0.817, 14.882], [10.124, 3.927, 14.294], [9.345, 0.475, 16.932], [7.233, 3.452, 15.692], [8.974, 9.455, 13.748], [2.647, 3.109, 17.765], [3.504, 7.439, 14.869], [1.782, 1.169, 15.348], [5.5, 1.372, 18.808], [3.958, 4.426, 17.82], [5.377, 3.157, 18.197], [3.728, 9.059, 13.572], [7.092, 5.452, 12.781]]}, "structure_after_r2SCAN": {"cell_angstrom": [10.5, 10.5, 28.0], "elements": "Si O O O O Si Si O O O Si O Si O O Si Si O Si Si O O O O O O O Si O O Si O O O O O O O Si O Si Si O O Si O Si O O O O Si O O O O Si O O O Si O O Si O O Si O O Si Si Si O O O O Hf O O Hf Hf O O O O O Hf O O O O O Hf O O O Hf O O O O O O Hf O O Hf Hf Hf O O O O O Hf O O Hf Hf Hf O O Hf O O Hf O O O O Hf Hf O O Hf O Hf O Hf Hf O Hf Hf O Mg O O O Mg Mg O O O O O Mg Ga Ga O Mg Mg", "tags": "11111010010010001101010101001101001111001001101010010010000111100101101111211121121112111212112221221111212212122111111222222121212211222212222211111111111111111", "positions_angstrom": [[0.179, 9.335, 13.747], [7.096, 9.38, 12.195], [0.831, 9.677, 12.293], [9.574, 8.308, 16.661], [6.773, 3.199, 13.128], [1.683, 9.349, 5.861], [9.163, 6.884, 9.541], [3.358, 4.165, 8.457], [4.925, 0.256, 5.619], [8.328, 8.038, 10.273], [9.61, 0.079, 6.045], [5.833, 0.377, 8.085], [3.249, 1.712, 11.312], [0.012, 7.313, 8.737], [5.95, 8.423, 5.289], [5.747, 9.278, 8.355], [8.229, 1.727, 9.927], [1.719, 2.157, 11.718], [7.364, 8.308, 6.133], [6.194, 3.836, 14.529], [2.105, 6.207, 7.704], [0.31, 4.173, 12.187], [8.967, 1.576, 5.867], [10.012, 2.137, 13.366], [4.511, 8.769, 7.41], [5.906, 9.07, 9.936], [7.072, 8.589, 7.717], [4.584, 9.181, 5.816], [9.624, 2.227, 10.68], [2.237, 8.38, 10.439], [1.116, 0.447, 8.166], [3.536, 0.324, 14.67], [8.209, 4.13, 6.558], [3.106, 8.949, 5.138], [6.075, 4.752, 11.274], [1.766, 6.35, 11.943], [5.914, 5.432, 14.253], [8.145, 0.112, 10.063], [8.014, 2.541, 6.789], [8.266, 6.064, 8.458], [7.329, 9.419, 13.822], [0.682, 6.831, 7.333], [0.907, 7.991, 6.254], [3.153, 0.088, 11.615], [7.381, 9.302, 10.632], [1.533, 2.036, 8.151], [0.121, 2.537, 11.937], [8.243, 2.182, 8.361], [1.369, 4.92, 9.846], [2.145, 10.183, 7.173], [6.48, 2.259, 6.382], [1.81, 9.8, 11.001], [10.131, 0.107, 7.603], [10.202, 5.732, 6.677], [8.847, 5.49, 13.747], [7.892, 6.78, 5.964], [8.597, 5.654, 6.908], [3.987, 2.076, 7.191], [8.492, 9.428, 5.726], [9.694, 6.009, 10.815], [0.662, 5.424, 11.203], [3.626, 6.307, 10.01], [6.897, 2.282, 10.662], [5.31, 1.259, 6.823], [0.48, 10.253, 5.167], [3.532, 1.866, 9.747], [3.064, 2.584, 8.389], [1.149, 10.543, 9.739], [0.349, 5.622, 15.593], [2.675, 5.5, 9.024], [3.032, 7.195, 11.244], [6.01, 3.219, 11.649], [5.476, 5.9, 16.963], [8.474, 3.396, 18.18], [2.128, 9.716, 20.922], [5.329, 8.456, 16.89], [5.384, 0.936, 15.038], [5.278, 0.7, 16.957], [9.126, 9.716, 20.921], [3.807, 9.721, 17.417], [2.086, 7.157, 18.617], [3.878, 9.39, 22.735], [3.835, 8.432, 18.932], [2.542, 5.816, 17.011], [0.398, 0.449, 19.06], [2.123, 1.744, 20.721], [1.016, 4.365, 17.113], [0.469, 5.764, 18.806], [3.914, 5.843, 19.142], [5.627, 4.464, 20.921], [4.535, 2.452, 11.982], [9.128, 4.468, 20.924], [5.71, 7.332, 18.643], [3.916, 0.704, 19.04], [3.876, 1.697, 22.675], [0.376, 6.949, 22.685], [3.878, 10.829, 21.204], [5.639, 9.343, 14.255], [7.377, 6.948, 22.68], [2.128, 4.468, 20.919], [7.445, 7.84, 14.483], [7.307, 0.869, 19.043], [2.111, 8.489, 16.944], [7.196, 4.545, 17.418], [0.38, 4.138, 22.734], [7.269, 5.818, 19.087], [5.627, 8.244, 22.311], [0.376, 0.331, 21.205], [9.268, 6.872, 15.101], [7.376, 4.138, 22.736], [0.497, 7.834, 14.241], [0.376, 9.392, 22.734], [9.125, 1.744, 20.724], [0.634, 10.382, 14.911], [2.039, 1.795, 18.667], [8.448, 6.079, 16.81], [4.087, 7.79, 12.214], [9.145, 1.657, 18.57], [9.045, 7.252, 18.478], [9.126, 8.244, 22.311], [9.128, 6.995, 20.727], [3.878, 6.948, 22.683], [5.626, 2.992, 22.31], [5.624, 1.743, 20.724], [0.376, 1.698, 22.677], [0.37, 9.719, 17.255], [7.375, 9.389, 22.735], [7.425, 8.321, 18.712], [5.625, 6.991, 20.727], [0.347, 8.341, 18.822], [9.127, 2.993, 22.31], [2.126, 8.245, 22.314], [4.945, 2.904, 14.954], [0.418, 2.921, 18.442], [0.377, 5.583, 21.212], [5.628, 9.714, 20.919], [3.878, 5.582, 21.209], [7.378, 1.697, 22.681], [5.471, 7.29, 15.219], [7.378, 5.58, 21.209], [2.126, 6.995, 20.73], [2.127, 2.993, 22.307], [7.378, 0.331, 21.207], [3.877, 4.139, 22.734], [1.937, 6.998, 15.421], [7.336, 0.472, 14.517], [2.124, 0.552, 17.084], [0.91, 3.055, 15.576], [9.253, 0.956, 14.83], [10.244, 4.085, 14.232], [9.482, 0.712, 16.834], [7.365, 3.637, 15.616], [9.084, 9.544, 13.715], [2.815, 3.371, 17.692], [3.645, 7.602, 14.786], [1.911, 1.365, 15.229], [5.645, 1.635, 18.678], [4.118, 4.683, 17.713], [5.54, 3.419, 18.091], [3.835, 9.186, 13.486], [7.236, 5.515, 12.64]]}, "run_times": ["melt and quench of 2 cells with the learned potential PET-MAD, 64 runs (161 atoms): 2,047 to 5,762 s each on 4 vCPUs (AMD EPYC, Intel Xeon).", "r²SCAN relaxation, 128 runs (161 atoms): 95 to 1,109 s each on 16 vCPUs (AMD EPYC, Intel Xeon).", "HSE06 single point, 4 runs (161 atoms): 437 to 727 s each on 16 vCPUs (AMD EPYC, Intel Xeon)."]}